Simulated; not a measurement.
{"formula": "CoAlCl6", "space_group": "C2", "property": "refractive index and optical absorption", "method": {"name": "r²SCAN+U+rVV10 by independent particles, moved to HSE06's gap, without excitons, local fields, phonons or spin–orbit coupling", "program": "dft"}, "notes": ["Local fields would lower the index and the absorption most for light polarised perpendicular to its layers. In our tests on four layered semiconductors, that index less the one within the layers was 0.2 to 0.6 too high, so a large birefringence may be half the real one, and a small one many times too small or of the wrong sign.", "The onsets share the error of HSE06's gap. In our tests on eight compounds of Cr, Fe, Co or Ni without moments, HSE06's gap was always wider than the measured one, by 0.5 to 2.3 eV, about as much as it lay above plain r²SCAN's.", "Coordinates of k are in the reciprocal axes of the conventional cell.", "The remaining notes are on the crystal's structure and ground state.", "In a compound of low-spin Fe, Co or Ni without moments, the gap in r²SCAN+U+rVV10 can be too wide as well as too narrow."], "caution": "Some of these results are doubtful; see the notes after them.", "structure": {"cell": {"a": 5.831, "b": 10.089, "c": 6.035, "beta": 108.14}, "sites": [["Co", "2a", 0, 0, 0], ["Al", "2a", 0, 0.3333, 0], ["Cl", "4c", 0.2158, 0.163, 0.2277], ["Cl", "4c", 0.2438, 0.9905, 0.7748], ["Cl", "4c", 0.2449, 0.8465, 0.226]], "relaxed_in": "r²SCAN+U+rVV10 (U = 2.3 eV on Co)", "starting_structure": "a calculated one from the Open Quantum Materials Database"}, "values": {"refractive_index_at_long_wavelengths": 1.99, "electronic_permittivity": 3.98, "refractive_index_at_589_nm": 2.08, "refractive_index_at_589_nm_by_polarisation": {"perpendicular to the ab plane": 2.0, "along a": 2.12, "along b": 2.12}, "birefringence_at_long_wavelengths": 0.091, "birefringence_at_589_nm": 0.117, "abbe_number": 14, "onset_of_direct_absorption_at_1_per_μm_eV": 3.57, "onset_above_band_gap_eV": 0.16, "onset_of_direct_absorption_at_10_per_μm_eV": 3.68, "direct_absorption_at_589_nm_per_μm": 0, "efficiency_of_an_ideal_solar_cell_0.5_μm_thick_by_direct_absorption_percent": 1.0}, "ground_state": {"method": "r²SCAN+U+rVV10", "program": "dft", "energy_above_hull_meV_per_atom": 39, "magnetic_order": "none"}, "notes_on_the_results": {"notes": ["The shift to HSE06's gap, of 1.12 eV, is probably set by d or f levels. It would then be false for the other transitions, and this spectrum far from the real one.", "Every transition is moved up by 1.12 eV, which makes the least direct gap 3.55 eV, as in HSE06. The band gap in HSE06 is 3.41 eV, and without phonons nothing is absorbed between the two.", "The transition across r²SCAN+U+rVV10's least direct gap, at the zone-boundary point k = (0, 1, 0), is weak: its Kane energy 2|p|²/m is 0.04 eV, as a mean over polarisations. No transition at that point up to 3.0 eV higher has a mean Kane energy of 1 eV.", "The polarisations' onsets lie close together: their spread, from where one reaches 1 per μm to where all do, is 0.02 eV.", "Up to 11 eV, the mean ε₂, smoothed by 0.1 eV, has peaks of 4.7 at 3.9 eV, 3.1 at 4.9 eV, 3.0 at 6.3 eV and 1.2 at 7.7 eV.", "If this gap lies between the filled and the empty d levels of Co, HSE06 may overstate it, since in pyrite it sets such levels over 1 eV farther apart than GW does (Zhang and Jiang, 2021, Front. Chem. 9, 747972). The onsets would then be too high, and the index too low."], "on_the_method": {"known_error": "In our test on pyrite, in which so large a shift was set by d levels, this method put the edge of absorption over 1 eV too high."}}, "run_times": {"this_property": ["HSE06 single point with band energies (8 atoms, 63 k-points, bands at 6 k-points): 15 s on 16 vCPUs (AMD EPYC).", "r²SCAN+U+rVV10 single point with independent-particle optics (8 atoms, 240 k-points, 69 bands, k·p interpolation between the k-points): 65 s on 4 vCPUs (AMD EPYC).", "r²SCAN+U+rVV10 single point with independent-particle optics (8 atoms, 240 k-points, 1 k-point for the optics, 19 empty bands): 49 s on 4 vCPUs (AMD EPYC).", "Together these used 12 vCPU-minutes."]}}